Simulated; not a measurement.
{"formula": "Ce2PuN4", "space_group": "Pbam", "property": "Bader charges", "method": {"name": "r²SCAN, with Bader's analysis of the density", "program": "our DFT code", "known_error": "In our tests on over 100 crystals, our DFT code's and VASP's mean charges of an element differed by 0.01 e in the median, and by about 0.3 e at most, in perchlorates, where our DFT code's match a calculation with all the electrons."}, "notes": ["A Bader charge is not an oxidation state: in a salt it's usually smaller, and in an alloy it also counts how the atoms share the space.", "Our own script averages the atoms' charges, and gives any maximum of the density on a bond between two like atoms of a non-metal or metalloid to those atoms.", "The values leave out spin–orbit coupling.", "The remaining notes are on the crystal's structure and ground state.", "r²SCAN leaves the 4f electron of trivalent Ce at the Fermi level, which can make an insulator a metal. A partly filled 4f shell has several states in r²SCAN, and a calculation can end in one that is up to 0.1 eV per atom above the lowest.", "A partly filled 5f shell has several states in r²SCAN, and a calculation can end in one that is up to 0.1 eV per atom above the lowest, with another gap and another ranking of the magnetic orders.", "r²SCAN puts the filled 5f levels of plutonium too high and the empty ones too low, so the real gap may be much wider than r²SCAN's.", "The ground state's two gaps alone don't show whether spin–orbit coupling has inverted the bands.", "r²SCAN can choose the wrong magnetic order, or give one to a crystal that really has none."], "caution": "The crystal's structure or ground state is in some doubt; see the notes after the results.", "structure": {"cell": {"a": 5.873, "b": 10.19, "c": 3.548}, "sites": [["Ce", "4g", 0.0507, 0.328, 0], ["Pu", "2b", 0, 0, 0.5], ["N", "4g", 0.2542, 0.0341, 0], ["N", "4h", 0.1706, 0.8007, 0.5]], "relaxed_in": "r²SCAN", "starting_structure": "a calculated one from the Alexandria database"}, "values": {"mean_charges_e": {"Ce": 1.99, "Pu": 2.11, "N": -1.52}, "mean_basin_volumes_Å3": {"Ce": 17.0, "Pu": 16.3, "N": 14.0}}, "ground_state": {"method": "r²SCAN", "program": "our DFT code", "energy_above_hull_meV_per_atom": 0, "magnetic_order": "ferromagnetic"}, "notes_on_the_results": {"notes": ["The remaining notes are on the crystal's structure and ground state.", "The ground state's moments on plutonium are the spins alone, without the orbital moments that spin–orbit coupling brings. The real moments on plutonium, and their order, may be quite different, or they may vanish.", "The gap depends on the magnetic order: on the k-points of the final runs in r²SCAN, an order with opposed spins at +7.3 meV per Pu has a gap about 0.3 eV wider than the given order's."]}, "run_times": {"this_property": ["Our DFT code, r²SCAN single point with Bader charges (14 atoms, 192 k-points, spin-polarised): 80 s on 16 vCPUs (Intel Xeon)."]}}